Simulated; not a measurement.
{"formula": "Sc5Pd4Ag", "space_group": "P4/mmm", "property": "vacancy", "of": {"defect": "Sc vacancy", "site": ["Sc", "2g", 0, 0, 0.392], "charge": 0}, "method": {"name": "r²SCAN supercell, relaxed in a fixed cell", "program": "dft", "known_error": "In 25 pure metals the vacancy's energy was 0.3 eV from the measured one on average and up to 1.1 eV off; no alloy or metallic compound was checked, and of magnetic compounds only two oxides, whose O vacancies were 0.3 and 0.9 eV too high."}, "notes": ["It is in a supercell of 80 atoms that repeats every 9.4 Å.", "In the compound the chemical potential of Sc is at most its element's, and wherever it is lower, the vacancy costs less by as much.", "An element's sites are numbered in the order in which the structure lists them."], "structure": {"cell": {"a": 3.32, "c": 16.569}, "sites": [["Sc", "1a", 0, 0, 0], ["Sc", "2g", 0, 0, 0.1962], ["Sc", "2g", 0, 0, 0.392], ["Pd", "2h", 0.5, 0.5, 0.0979], ["Pd", "2h", 0.5, 0.5, 0.2949], ["Ag", "1d", 0.5, 0.5, 0.5]], "relaxed_in": "r²SCAN", "starting_structure": "a calculated one from the Alexandria database"}, "values": {"formation_energy_with_its_atom_put_in_its_element_eV": 1.91, "the_same_with_no_atom_moved_eV": 2.35, "element_as": "hcp Sc (space group P6_3/mmc, ferromagnetic in r²SCAN, unlike the real metal; the moments lower that metal by about 40 meV per Sc atom)", "change_of_net_moment_muB": 0.0}, "ground_state": {"method": "r²SCAN", "program": "dft", "energy_above_hull_meV_per_atom": 1, "magnetic_order": "none"}, "notes_on_the_results": {"notes": ["Of the sites that DFT relaxed, the cheapest is Sc3.", "Relaxing moves the nearest atoms: 4 Pd by 0.27 Å outwards; 4 Ag by 0.04 Å outwards; 5 Sc by 0.18 to 0.35 Å inwards.", "A learned potential (PET-OMat) gave DFT its first guesses, and found no other low minimum by pushing the atoms around this vacancy. From the undistorted crystal, DFT reached the same energy. Also relaxed: Sc2, 0.09 eV higher (its largest move is Sc's 0.56 Å); Sc1, 0.30 eV higher (its largest move is Sc's 0.34 Å). Part of that comparison is only on the relaxation's coarser k-points."]}, "run_times": {"this_property": ["The learned potential PET-OMat, relaxations of a supercell with a vacancy (79 atoms, 3 defect positions): 59 s on 16 vCPUs (Intel Xeon).", "r²SCAN relaxation in a fixed cell, 8 runs (18 k-points): from 41 s (79 atoms, 4 steps) to 2.1 min (79 atoms, 7 steps) on 16 vCPUs (AMD EPYC), summing to 11 min.", "r²SCAN single point, 19 runs (79 atoms): from 28 s (18 k-points) to 3.0 min (18 k-points, spin-polarised) on 16 vCPUs (AMD EPYC), summing to 32 min.", "r²SCAN single point, 2 runs (10 atoms): 9 s (144 k-points) and 23 s (800 k-points) on 4 vCPUs (AMD EPYC).", "Together these used 12 vCPU-hours.", "Its runs, timed or not, include those on the perfect crystal, but not any shared ones behind its element's energy."]}}